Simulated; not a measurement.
{"formula": "KAg2IrCl6", "space_group": "R-3", "property": "lattice thermal conductivity", "of": {"temperature_K": 600}, "method": {"name": "the phonons' Boltzmann equation with three-phonon, four-phonon and isotope scattering, and wave-like tunnelling between branches, on forces from r²SCAN+rVV10", "program": "The DFT code, phono3py 4.13 and FourPhonon 1.3, with our own scripts for the force constants", "known_error": "In our tests near 300 K, some in PBEsol, crystals that were too anharmonic for this method or had imaginary modes came out at 0.3 to 4 times the measured value."}, "notes": ["The crystal is taken as perfectly ordered, and any mixing of its elements on one kind of site, as in a solid solution, would usually lower the conductivity, and greatly if their masses differ widely.", "Wavevectors q are in the reciprocal axes of the conventional cell.", "The values leave out spin–orbit coupling.", "The remaining notes are on the crystal's structure and ground state.", "r²SCAN+rVV10 puts Cu's and Ag's filled d levels too high, so such a compound's gap is typically 1 to 2 eV too narrow, and can close."], "caution": "Some of these results are doubtful; see the notes after them.", "structure": {"cell": {"a": 6.665, "c": 20.228}, "sites": [["K", "3a", 0, 0, 0], ["Ag", "6c", 0, 0, 0.1815], ["Ir", "3b", 0, 0, 0.5], ["Cl", "18f", 0.0095, 0.2924, 0.5672]], "relaxed_in": "r²SCAN+rVV10", "starting_structure": "a calculated one from the Alexandria database"}, "values": {"conductivity_W_per_m_K": null}, "ground_state": {"method": "r²SCAN+rVV10", "program": "dft", "energy_above_hull_meV_per_atom": 35, "magnetic_order": "none"}, "notes_on_the_results": {"notes": ["The conductivity isn't settled, since in displacements as large as thermal motion's at 600 K the cubic forces are 30.9% of the harmonic ones, and we trust force constants of the lattice at rest only up to 30%. The fitted force constants give no imaginary phonon.", "Its phonons' widths are on average 30.3% of their frequencies, counting none as over 100%, where we trust this perturbation theory only up to 8%. Without four-phonon scattering, whose calculated rates are unsure once they are so high, the mean width would be 17.9%. The solution itself came to 0.35 W/(m K), as a mean over directions. That and the figures below may be far off, and count as no values. In our tests, crystals that were too anharmonic mostly came out at 0.4 to 0.9 times their measured conductivities, but CuI at 4 times. The force constants were fitted to the forces in 142 randomly displaced supercells, with Born charges found by perturbation theory with r²SCAN.", "By direction, the solution came to 0.39 W/(m K) in the plane of a and b, and 0.27 along c.", "The heat capacity is 1.57 MJ/(m³ K). In displacements as large as classical thermal motion's, the cubic forces are 31% of the harmonic ones. The strongest bonds set that figure, which says little of a loosely held atom. Over all the modes, most of which carry little heat, the phonons' widths are on average 30.3% of their frequencies, and would be 17.9% without four-phonon scattering. Four-phonon collisions make 34% of the scattering of those that carry the heat.", "Half of the heat is carried by phonons below 20 cm⁻¹, and nine tenths below 66, in a spectrum that reaches 325 and whose widest gap runs from 214 to 292. Half is carried by free paths of over 3.9 nm, in modes that hold 0.45% of the heat capacity. Half is carried by phonons that are faster than 1.3 km/s, and half by those that live longer than 3.1 ps. These medians follow whichever modes still carry the heat, so more scattering can raise them.", "By frequency, in steps of 20 cm⁻¹ from zero, the shares of the heat are 50, 32, 8, 3, 3 and 2%, with 4% above 120. By branch, counted from the lowest at each wavevector, the first 6 carry 22, 28, 29, 7, 2 and 1%, and the other 24 together 11%.", "These are the 8 modes with the largest shares of the heat on this mesh of 1,089 wavevectors, each with its number of equivalent wavevectors, its frequency, speed and lifetime, and their joint share: branch 3 at q = (1/11, 0, 0), ×6, 17 cm⁻¹, 3.2 km/s, 6.8 ps, 10.0%; branch 3 at q = (1/11, 0, 1/3), ×6, 20 cm⁻¹, 2.9 km/s, 4.7 ps, 5.0%; branch 2 at q = (1/11, 0, 0), ×6, 8 cm⁻¹, 1.6 km/s, 12 ps, 4.6%; branch 3 at q = (0, 1/11, 1/3), ×6, 21 cm⁻¹, 2.8 km/s, 3.6 ps, 3.8%; branch 3 at q = (0, 0, 1/3), ×2, 11 cm⁻¹, 1.9 km/s, 14 ps, 2.8%; branch 1 at q = (1/11, 0, 0), ×6, 6 cm⁻¹, 1.1 km/s, 15 ps, 2.7%; branch 1 at q = (0, 1/11, 1/3), ×6, 9 cm⁻¹, 1.5 km/s, 8.3 ps, 2.5%; branch 2 at q = (1/11, 0, 1/3), ×6, 11 cm⁻¹, 1.7 km/s, 6.3 ps, 2.5%. The modes nearest Γ also stand for the longer waves that the mesh misses, so their shares, and those of the lowest frequencies, depend on the mesh. The four-phonon rates are sampled at random, so the lifetime and share of a mode that is scattered mostly that way can be far off.", "It would be 18% higher without four-phonon scattering, the same with one isotope of each element, and the same by relaxation times, which treat every collision as resisting the flow. Tunnelling between modes gives 70% of it, or 0.25 W/(m K), which is left out of the shares of the heat above. Our own correction for the longest sound waves, which phono3py's mesh samples poorly, gives 5% of the conductivity. In grains of 100 nm, whose walls scatter every phonon, it is 0.34 W/(m K), or 97% as much. That includes 0.25 W/(m K) of tunnelling, which was calculated again with the walls' scattering added to the modes' widths. Of the heat in those grains, tunnelling aside, half is carried below 20 cm⁻¹ and nine tenths below 75, and the lowest three branches carry 77%. With tunnelling, the conductivity within such a grain is 0.38 W/(m K) along a, 0.38 along b and 0.27 along c. Tunnelling isn't calculated again for the mean values without four-phonon scattering and with one isotope of each element, but is held at 0.25 W/(m K).", "By the fitted force constants, the lowest optical mode at Γ is 32 cm⁻¹, moving the atoms mostly along c, with 92% of its kinetic energy on Ag; and the lowest mode of the waves that double the cell, at q = (0, 1/2, 1), is 19 cm⁻¹, with 39% of its kinetic energy on Ag, 26% on Cl and 26% on Ir. Under 40 cm⁻¹ the fit can be off by tens of cm⁻¹, and can hide a weak instability. A mode can be low because its atoms are heavy, so these shares needn't show which atom is held most loosely.", "At 600 K its phonons are strongly damped. Heat then also shifts their frequencies, which is left out, and can change the value by a third or more.", "A separate calculation of its harmonic spectrum, by frozen waves, found no imaginary mode at its own wavevectors."]}, "run_times": {"this_property": ["Drawing of randomly displaced supercells: 2 s on 4 vCPUs (Intel Xeon).", "r²SCAN+rVV10 single point, 68 runs: from 6 s (30 atoms, 9 k-points) to 18 s (50 atoms, 4 k-points) on 16 vCPUs, summing to 12 min.", "r²SCAN+rVV10 single point, 78 runs: from 13 s (30 atoms, 4 k-points) to 36 s (40 atoms, 4 k-points) on 4 vCPUs (Intel Xeon), summing to 33 min.", "r²SCAN DFPT permittivity and Born charges with their ground state (10 atoms, 4×4×4 k-mesh, further k-points of its own for the field's response): 13 s on 16 vCPUs (Intel Xeon).", "phono3py and FourPhonon, phonon Boltzmann transport with three-phonon scattering and randomly sampled four-phonon processes, after a fit of force constants to given forces (10 atoms, 1,089 three-phonon q-points): 3.9 min on 16 vCPUs (AMD EPYC).", "Together these used 6.6 vCPU-hours."]}}